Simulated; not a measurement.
{"formula": "Mn2NiAuN", "space_group": "P4/mmm", "property": "Mössbauer parameters", "of": {"nucleus": "197Au"}, "method": {"name": "r²SCAN", "program": "dft", "known_error": "Those of linear gold(I) were 11 to 38% too small, and those of square-planar gold(III) up to 1.9 mm/s off, most of all where the measured one is near zero. These runs use the DFT code's usual PAW data, as the ground state did."}, "notes": ["The hyperfine field rests on the calculated magnetic order, leaves out its orbital and dipolar parts, which can be as large, and isn't given as a value. It has hardly been tested at this nucleus, and may be several times off.", "Spin–orbit coupling is left out, which can move the gradients at and beside Au. In our tests it moved some heavy elements' by next to nothing, and Bi's in Bi₂Se₃ by over half.", "The gradients are those of the magnetic state, whose order, uneven filling of the orbitals or slight distortion can give a site a gradient or an asymmetry that the structure's symmetry forbids.", "The line was fitted to shifts from −1.47 to +2.45 mm/s, so one outside that range may be further off.", "The remaining notes are on the crystal's structure and ground state.", "r²SCAN can give a metal moments that are too large, or that the real one lacks, and can choose the wrong order.", "r²SCAN's large moments on Mn made several metals' volumes over 5% too large in our tests."], "values": {"sites": {"Au": {"isomer_shift_mm_per_s": null, "quadrupole_splitting_mm_per_s": -0.72, "Vzz_1e21_V_per_m2": -6.83, "asymmetry": 0, "Vzz_axis": "along c", "contact_hyperfine_field_T": null}}}, "structure": {"cell": {"a": 4.02, "c": 3.826}, "sites": [["Mn", "2e", 0, 0.5, 0.5], ["Ni", "1a", 0, 0, 0], ["Au", "1c", 0.5, 0.5, 0], ["N", "1b", 0, 0, 0.5]], "relaxed_in": "r²SCAN", "starting_structure": "a calculated one from the Open Quantum Materials Database"}, "ground_state": {"method": "r²SCAN", "program": "dft", "energy_above_hull_meV_per_atom": 0, "magnetic_order": "antiferromagnetic"}, "notes_on_the_results": {"notes": ["The parameters are for atoms at rest. Velocities are for the γ ray of 77.3 keV. The splitting has the sign of eQVzz, for the ground level's tabulated quadrupole moment Q of +547 mb (Stone, IAEA, INDC(NDS)-0833, 2021).", "At Au the isomer shift comes out as +3.68 mm/s.", "At Au the calculation gives a contact hyperfine field of zero.", "By Löwdin's projections in the DFT code, Au's d orbitals hold 9.70 electrons, and dxy + dx²−y² − (dxz + dyz)/2 − dz² is +0.02, with z along the axis of Vzz. These counts move charge from anions to cations, so they compare only between sites with like neighbours, and to about 0.03 electron. A positive imbalance makes Vzz more positive, but uneven p orbitals, which aren't counted, often outweigh it.", "The isomer shift is against a source in Pt, from the density at the nucleus by a straight line that is fitted to the measured shifts of 12 sites. It misses those by nearly a fifth of their range, so the shift isn't given as a value."]}, "run_times": {"this_property": ["r²SCAN single point with electric field gradients (10 atoms, 3,150 k-points, spin-polarised): 68 s on 16 vCPUs (Intel Xeon).", "r²SCAN single point with electric field gradients on a coarser k-mesh as a check (10 atoms, 1,452 k-points, spin-polarised): 3.3 min on 4 vCPUs (Intel Xeon).", "r²SCAN single point (10 atoms, 720 k-points, spin-polarised): 56 s on 4 vCPUs (AMD EPYC).", "Together these used 35 vCPU-minutes."]}}